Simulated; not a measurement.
{"formula": "Ti2NiAs2", "space_group": "P6_3/mmc", "property": "plasma frequency and Fermi velocity", "method": {"name": "r²SCAN", "program": "The DFT code and BoltzTraP2 26.3.1", "known_error": "In our tests on 28 metals, its plasma frequencies missed the measured ones by 13% in the median and were mostly too high, most of all in the magnets Fe and FeSn, at 1.7 and 2.6 times the measured."}, "notes": ["BoltzTraP2 interpolated the bands from 1664 irreducible k-points. The sums over the Fermi surface are at 300 K, without spin–orbit coupling. The plasma frequency is Drude's, unscreened. All electrons are taken to have one mean free path λ, which isn't calculated. Correlations that make electrons heavier are left out."], "values": {"plasma_frequency_eV": 1.87, "rms_fermi_velocity_1e5_m_per_s": 2.95, "resistivity_times_mean_free_path_1e-16_ohm_m2": 45.6, "lowest_plasma_frequency_eV": 1.83, "highest_plasma_frequency_eV": 1.95, "resistivity_times_mean_free_path_along_best_axis_1e-16_ohm_m2": 44.7, "resistivity_times_mean_free_path_along_worst_axis_1e-16_ohm_m2": 46.1}, "structure": {"cell": {"a": 3.838, "c": 12.012}, "sites": [["Ti", "4f", "1/3", "2/3", 0.6103], ["Ni", "2b", 0, 0, 0.25], ["As", "2a", 0, 0, 0], ["As", "2c", "1/3", "2/3", 0.25]], "relaxed_in": "r²SCAN", "starting_structure": "a calculated one from the Alexandria database"}, "ground_state": {"method": "r²SCAN", "program": "dft", "energy_above_hull_meV_per_atom": 67, "magnetic_order": "none"}, "notes_on_the_results": {"notes": ["The plasma frequency is 1.83 eV in the ab plane and 1.95 along c, with a root mean square of 1.87. On their own k-mesh, these sums have 0.24 states per eV and atom at the Fermi level.", "The resistivity times λ is 46.1 × 10⁻¹⁶ Ω m² in the ab plane and 44.7 along c, with a harmonic mean of 45.6."]}, "run_times": {"this_property": ["r²SCAN single point with band energies (10 atoms, 400 k-points, bands at 57 k-points): 19 s on 4 vCPUs (Intel Xeon).", "r²SCAN single point with band energies, 9 runs (10 atoms, 400 k-points): from 6 s (bands at 132 k-points) to 19 s (bands at 832 k-points) on 16 vCPUs, summing to 2.1 min.", "BoltzTraP2, band interpolation and Boltzmann transport, 5 runs (10 atoms, 11 bands): from 3 s (57 irreducible k-points) to 24 s (1,664 irreducible k-points) on 4 vCPUs (Intel Xeon), summing to 41 s.", "Together these used 37 vCPU-minutes."]}}